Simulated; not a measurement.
{"formula": "Mg8AuAl2", "space_group": "Immm", "property": "orbital make-up of the electronic states", "method": {"name": "r²SCAN, with Löwdin's projections of the states", "program": "our DFT code", "known_error": "In our tests on 61 crystals, our DFT code and VASP agreed within 0.05 eV on a centre and 1 point on a share nine times in ten, but another choice of orbitals often changes a share by 10 to 60% of itself, and typically moves a centre by 0.1 eV, or by 0.3 for an early metal's d and 0.7 for a metal's p."}, "notes": ["Our DFT code projects the states on free atoms' orbitals, made orthogonal by Löwdin's method, and our own script averages over energy, so counts and shares are approximate.", "A shell's centre is the mean energy of the middle 80% of its filled states, over all its element's atoms, and its marks are the means around their 10% and 90% points. Its count includes its share of the bonds, so a formally empty shell has one too.", "Energies are from the Fermi level, and states are counted down to −12 eV, or −17 for Al 3p. A shell may have gaps between its marks, so its centre is a mean and needn't be a level. Weight in a distant band can pull a mark far out, and the centre too.", "Densities of states are of both spins, and are converged to about 5%, except beside narrow peaks and in dips. Those at the Fermi level are averaged over about 0.1 eV, so beside a steep edge they take in its tail.", "These states are calculated without spin–orbit coupling, which would split Au 5d."], "caution": "Some of these results are doubtful; see the notes after them.", "structure": {"cell": {"a": 4.804, "b": 6.548, "c": 14.363}, "sites": [["Mg", "4g", 0, 0.2546, 0], ["Mg", "4i", 0, 0, 0.1794], ["Mg", "8l", 0, 0.2362, 0.3577], ["Au", "2b", 0, 0.5, 0.5], ["Al", "4j", 0.5, 0, 0.319]], "relaxed_in": "r²SCAN", "starting_structure": "a calculated one from the Alexandria database"}, "values": {"filled_shells": {"Au 5d": {"electrons_per_atom": 9.8, "centre_eV": -5.33, "lower_mark_eV": -5.6, "upper_mark_eV": -4.8}, "Al 3p": {"electrons_per_atom": 3.8, "centre_eV": -2.48, "lower_mark_eV": -5.0, "upper_mark_eV": -0.6}}, "states_at_the_fermi_level_per_eV_per_atom": 0.33, "mean_states_per_eV_per_atom_in_ranges_from_the_fermi_level": {"−1.5 to 0 eV": 0.34, "−0.3 to 0 eV": 0.35, "0 to 0.3 eV": 0.32, "0 to 1.5 eV": 0.34}, "shares_at_the_fermi_level_percent": {"Al 3p": 29, "Au 5d": 1, "the rest": 70}, "states_at_the_fermi_level_per_eV_per_atom_of_its_element": {"Au 5d": 0.037, "Al 3p": 0.53}}, "ground_state": {"method": "r²SCAN", "program": "our DFT code", "energy_above_hull_meV_per_atom": 45, "magnetic_order": "none"}, "notes_on_the_results": {"notes": ["Within 1.5 eV of the Fermi level the density of states, per eV and atom and averaged over about 0.1 eV, is highest (0.38) at −1.20 eV. Within 1.5 eV of the Fermi level it is lowest (0.30) at −0.65 eV.", "The rest of the states lies in shells that aren't named, such as most elements' outer s, or in no orbital, as between the atoms. At the Fermi level it is so large that the named shells are a poor description. Most metals' empty p shells aren't projected on, so their neighbours' counts and shares take in part of that weight."]}, "run_times": {"this_property": ["Our DFT code, r²SCAN single point with density of states (11 atoms, 8×8×8 k-mesh, 15×15×15 k-mesh for the density of states): 90 s on 16 vCPUs (Intel Xeon)."]}}